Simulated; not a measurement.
{"step": "CH3C(CH2)C(CH3)CH3* → dmbd* + H*", "abbreviations": {"dmbd": "2,3-dimethylbutadiene, C6H10"}, "face": "CsCl-type RuSi(110)", "about": "Part of a network of reactions for the thermal atomic layer deposition of RuSi on itself. The slab was cut from the crystal at rev-vdW-DF2's lattice (a = 2.931 Å), and is 6.3 Å thick, with its lowest 50% of atoms held and Ru and Si outermost. In rev-vdW-DF2 it had the lowest surface energy of 8 endings of 5 low-index faces that aren't polar, each in its smallest cell, at chemical potentials midway between those of the film's equilibria with its two neighbouring solids. In rev-vdW-DF2's tests of this slab with Cl, CO and an adatom, a finer k-mesh than the energies' moved an energy of adsorption by up to 0.03 eV (1.5%), a wider cell (where the site was the same) by 0.02 eV (1.1%), and more held layers by 0.04 eV (2.2%), where the percentages are of those energies' mean size. The film is taken to be this form of the crystal, though it may grow in another, or be amorphous.", "method": "Plane-wave PAW DFT in our DFT code. rev-vdW-DF2 made the structures and vibrations, from starts that learned potentials proposed, and r²SCAN+rVV10, optB88-vdW and RPBE are single points on those structures. optB88-vdW is close kin to rev-vdW-DF2, so their agreement shows little, and RPBE has no dispersion, so it binds large fragments too weakly. A star marks what is adsorbed. Each fragment is alone in its cell on a clean face, where a film that grows is crowded and rough. Energies are electronic, with no zero-point energy unless they say so. The slab is Ru32Si32, with its lowest 32 atoms held, in a cell of 0.97 nm² by 25 Å, with a dipole correction. Its k-mesh is 2×2 shifted for structures and 3×3 for energies, which are extrapolated from a Gaussian smearing of 0.2 eV. Each energy had a search for lower electronic states. rev-vdW-DF2's also tested for a magnet, and the other methods have spin only where it found one. Wavenumbers are with the slab held still, so by the reduced mass the stretch of a bond to one of its atoms is too low, by up to about half where that atom is much the lighter. Reactants and products are each at their lowest found, and apart, from runs that aren't among those timed here. Atoms count as bonded within 1.22 times the sum of their covalent radii plus 0.1 Å, and hollows of different stacking aren't told apart.", "search": "The learned potential PET-MAD began 18 scans and 40 guesses with the bonds half made, and refined the lowest, which it also tried at 24 other places. Another learned potential climbed from 32 copies of the lowest tops. DFT tried 4 of the lowest paths, and a lower one may exist. Moves between sites and conformers are taken to be faster than the step. One calculator jumped between all these structures, which is the likely cause of any warning on its trajectory's energy.", "known_errors": ["Against 15 barriers of small molecules on Ru, Rh, Ir and NiAl, derived from measurements (three are those of functionals that match molecular beams, one of them RPBE), the mean absolute error was 0.41 eV (46% of the mean size) in rev-vdW-DF2, 0.50 (55%) in r²SCAN+rVV10, 0.35 (39%) in optB88-vdW and 0.16 (18%) in RPBE. On average rev-vdW-DF2 put the 7 from the gas 0.56 eV (77%) too low, the 5 splittings on the surface 0.29 eV (31%) too low and the 3 recombinations 0.28 eV (22%) too high. In rev-vdW-DF2, 29 differences between them of over 0.2 eV (0.87 on average) were 58% off, and 86% had the right sign. So rev-vdW-DF2 missed our pass mark (0.2 eV and 25%, with differences under 50% off and 85% right in sign). RPBE met it. Trends between faces are barely tested. No measured case had a halogen, a precursor or a large ligand, or was on Mo or a silicide.", "A random 162 steps were searched again on PET-MAD alone, about three times as hard and from another seed. In rev-vdW-DF2 its top was over 0.1 eV lower (about 14% of a typical barrier) in 24, and that much higher in 11. Only 10 of the lower ones were converged saddles that lead to the products, and those were at most 0.5 eV lower.", "As a test of the program alone, VASP made r²SCAN+rVV10 single points on the same structures for 1099 steps of smaller fragments without spin. Its barriers differed from our DFT code's by a mean 0.004 eV (0.6% of their mean size), and by at most 0.03."], "outcome": "The top is a saddle that was converged on DFT's forces, with a negative curvature along its mode. DFT relaxations from its two sides gave the structures before and after it. Those could stop at 0.05 eV/Å, so either may be a shelf and no true minimum.", "top_above_the_reactants_eV": {"rev-vdW-DF2": 0.72, "r²SCAN+rVV10": 0.73, "optB88-vdW": 0.7, "RPBE": 0.65, "range": "0.08 eV, 11% of their mean size (0.03 eV without RPBE)"}, "reaction_energy_eV": {"rev-vdW-DF2": -0.04, "r²SCAN+rVV10": -0.06, "optB88-vdW": 0.04, "RPBE": 0.11, "range": "0.17 eV, of values near zero (0.10 eV without RPBE)", "signs": "differ"}, "rates": {"about": "By transition-state theory, at kT/h over the highest in free energy of the top and the two sides, with no tunnelling, diffusion or count of equivalent paths. Where two fragments meet, a constant is per site, and is to be multiplied by both coverages. The adsorbate's atoms vibrate harmonically on a rigid slab, with imaginary modes and those under 50 cm⁻¹ raised to that, which understates the entropy of what is loosely bound.", "°C": [200, 300, 400], "forward": {"rev-vdW-DF2_zero_point_change_to_the_top_eV": -0.17, "rev-vdW-DF2_prefactor_over_the_top_at_300_°C_per_s": "1.1e+13", "log10_rate_constant_per_s": {"rev-vdW-DF2": [7.2, 8.3, 9.0], "r²SCAN+rVV10": [7.0, 8.1, 8.9], "optB88-vdW": [7.4, 8.4, 9.2], "RPBE": [7.8, 8.8, 9.5], "range": [0.8, 0.7, 0.6], "range_without_RPBE": [0.4, 0.3, 0.3]}}, "backward": {"rev-vdW-DF2_zero_point_change_to_the_top_eV": -0.06, "rev-vdW-DF2_prefactor_over_the_top_at_300_°C_per_s": "3.0e+13", "log10_rate_constant_per_s": {"rev-vdW-DF2": [6.0, 7.3, 8.3], "r²SCAN+rVV10": [5.6, 7.0, 8.0], "optB88-vdW": [7.1, 8.2, 9.1], "RPBE": [8.3, 9.2, 9.9], "range": [2.7, 2.2, 1.9], "range_without_RPBE": [1.5, 1.2, 1.1]}}}, "in_rev-vdW-DF2": {"apart": {"CH3C(CH2)C(CH3)CH3*": "C to 1 Ru (×2)", "dmbd*": "C to 1 Ru (×4)", "H*": "H to 1 Ru"}, "along_the_path": {"before": {"eV_against_the_top_on_the_structures_mesh": -0.38, "parting_C14–H16_Å": 1.1, "bonded": "C to 1 Ru"}, "top": {"eV_against_the_top_on_the_structures_mesh": 0.0, "parting_C14–H16_Å": 1.66, "bonded": "C to 1 Ru; H to 1 Ru"}, "after": {"eV_against_the_top_on_the_structures_mesh": -0.19, "parting_C14–H16_Å": 3.03, "bonded": "C to 1 Ru; H to 1 Ru"}}, "at_the_top": {"bonds_to_the_slab_Å": {"C1–Ru(s)": [2.31], "H16–Ru(s)": [1.74]}, "own_bonds_Å": {"C1–C4": 1.42, "C4–C5": 1.51, "C4–C9": 1.45, "C9–C10": 1.5, "C9–C14": 1.38}, "bader_charge_e": -0.11, "bader_charges_e": {"C1": -0.14, "C4": -0.05, "C5": 0.02, "C9": 0.01, "C10": 0.01, "C14": -0.06}, "work_function_eV": {"clean": 5.14, "with_it": 4.22}, "d_band_centre_of_the_bonded_atoms_when_clean_eV": -1.33, "largest_move_of_a_slab_atom_Å": 0.22, "wavenumbers_cm-1": "377i 54 72 90 130 159 189 238 266 330 366 412 444 465 490 531 577 661 725 767 865 909 932 961 977 994 1006 1011 1164 1192 1300 1335 1349 1359 1392 1412 1416 1423 1446 1469 1544 2870 2898 2944 2951 3014 3022 3028 3058 3106 3142", "structure_Å": "C1 0.00 0.00 2.29; H2 0.47 0.97 2.49; H3 -1.08 -0.01 2.46; C4 0.72 -1.18 2.61; C5 -0.09 -2.42 2.94; H6 0.40 -3.36 2.68; H7 -1.07 -2.40 2.44; H8 -0.26 -2.42 4.03; C9 2.11 -1.13 3.00; C10 2.78 0.19 3.22; H11 3.87 0.07 3.33; H12 2.39 0.68 4.13; H13 2.61 0.90 2.39; C14 2.86 -2.29 3.11; H15 3.88 -2.23 3.52; H16 3.39 -2.52 1.56; H17 2.41 -3.28 3.12; Ru(s) 0.42 -0.51 0.07; Ru(s) 3.77 -2.87 -0.10"}}, "run_times": ["a search for a fragment's poses with the learned potential PET-MAD (81 atoms): 374 s on 16 vCPUs (AMD EPYC).", "a search for a step's saddles with the learned potential PET-MAD (81 atoms): 1,698 s on 16 vCPUs (Intel Xeon).", "rev-vdW-DF2 search for a saddle and its ends in our DFT code, with the learned potential PET-MAD choosing the steps, 2 runs (81 atoms): 488 to 715 s each on 16 vCPUs (AMD EPYC, Intel Xeon).", "rev-vdW-DF2 relaxation of a slab in our DFT code (64 atoms): 22 s on 16 vCPUs (AMD EPYC).", "rev-vdW-DF2 single point on a slab in our DFT code, with a search for lower electronic states, 3 runs (64 to 81 atoms): 13 to 212 s each on 16 vCPUs (AMD EPYC).", "r²SCAN+rVV10 single point on a slab in our DFT code, with a search for lower electronic states, 2 runs (64 to 81 atoms): 79 to 387 s each on 16 vCPUs (AMD EPYC, Intel Xeon).", "optB88-vdW single point on a slab in our DFT code, with a search for lower electronic states, 2 runs (64 to 81 atoms): 22 to 57 s each on 16 vCPUs (AMD EPYC, Intel Xeon).", "RPBE single point on a slab in our DFT code, with a search for lower electronic states, 2 runs (64 to 81 atoms): 19 to 42 s each on 16 vCPUs (AMD EPYC, Intel Xeon).", "searches for saddles and their ends with a learned potential, and not DFT (81 atoms): 17 s on one shared H100.", "rev-vdW-DF2 force constants of an adsorbate by finite differences in our DFT code, 3 runs (81 atoms): 360 to 572 s each on 16 vCPUs (AMD EPYC, Intel Xeon)."]}